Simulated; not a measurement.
{"formula": "Sr2BN2Br", "space_group": "R-3m", "property": "relaxed structure and formation energy", "method": {"name": "r²SCAN", "program": "dft", "known_error": "On compounds other than oxides and halides in our tests, it missed measured formation enthalpies by 0.06 eV per atom and volumes by 1.6% on average. Its competing phases and elements may have used one too. Put on one zero, their energies agreed within 0.13 meV per atom in nine of ten, but about one magnetic run in fifty ended in another state."}, "notes": ["A learned potential took the relaxation's first steps, and DFT finished it. No distortion of lower symmetry was looked for, except any that an order of spins or orbitals brings, so the crystal may be unstable against one.", "The hull is built from a list of measured and predicted phases of these elements, in the same method. Most of those were relaxed by a learned potential and then loosely by DFT, which in a few left the potential's cell as it was.", "Our list of phases has no other structure of this formula, so none was compared.", "The gap in r²SCAN is typically 20 to 30% too narrow, by our tests."], "values": {"formation_energy_eV_per_atom": -1.615, "energy_above_hull_meV_per_atom": 0, "cohesive_energy_eV_per_atom": 5.06, "band_gap_eV": 2.84, "gap_is_direct": false, "least_direct_gap_eV": 3.32, "density_g_per_cm3": 3.75, "volume_Å3_per_atom": 21.72, "magnetic_order": "none", "dimensions_of_bonding": 3, "is_polar": false, "nearest_neighbours_Å": {"B–N": 1.34, "Sr–N": 2.52, "Sr–Br": 3.29}, "neighbours": {"Sr": "3 N at 2.52 Å, 3 B at 3.21 Å and 3 Br at 3.29 Å", "B": "2 N at 1.34 Å (180° apart)", "N": "1 B at 1.34 Å and 3 Sr at 2.52 Å", "Br": "6 Sr at 3.29 Å"}, "lowest_mixture_of_other_formulas": [{"formula": "Sr3B2N4", "space_group": "P2_12_12_1", "share_of_atoms": 0.75, "formation_energy_eV_per_atom": -1.288, "structure_is_from": "OQMD"}, {"formula": "SrBr2", "space_group": "Pnma", "share_of_atoms": 0.25, "formation_energy_eV_per_atom": -2.42, "structure_is_from": "the Materials Project"}], "energy_above_that_mixture_meV_per_atom": -43}, "measured": ["Measured on Sr2(BN2)Br (trigonal): density 3.77 g/cm³ (X-ray density)."], "structure": {"cell": {"a": 4.121, "c": 26.585}, "sites": [["Sr", "6c", 0, 0, 0.252], ["B", "3a", 0, 0, 0], ["N", "6c", 0, 0, 0.0505], ["Br", "3b", 0, 0, 0.5]], "relaxed_in": "r²SCAN", "before_relaxation": {"source": "a calculated one from the Materials Project", "space_group": "R-3m", "cell": {"a": 4.149, "c": 26.687}, "sites": [["Sr", "6c", 0, 0, 0.2522], ["B", "3a", 0, 0, 0], ["N", "6c", 0, 0, 0.0506], ["Br", "3b", 0, 0, 0.5]]}}, "notes_on_the_results": {"notes": ["Through its 3 N and 3 Br, Sr shares edges with 9 Sr, and corners with 3 Sr (Sr–Br–Sr 180°). That count leaves out B.", "The formation energy is relative to fcc Sr (ferromagnetic in r²SCAN, unlike the real metal; the moments lower that metal by about 8 meV per Sr atom), α-rhombohedral B, N₂ molecules and solid Br₂.", "The relaxed crystal is itself among the listed phases, one from the Materials Project, and the Materials Project or the COD lists a sample in its space group.", "No moments survive from a start with parallel spins.", "The band gap is indirect, from the zone-boundary point k = (0.5, 0, 0.5) to Γ. The least direct gap lies at Γ. Here k is in the reciprocal axes of the conventional cell."]}, "run_times": {"relaxation_and_ground_state": ["r²SCAN single point, 2 runs (6 atoms): 9 s (100 k-points, spin-polarised) and 9 s (392 k-points) on 4 vCPUs (Intel Xeon).", "r²SCAN relaxation (6 atoms, 100 k-points, 3 steps): 4 s on 4 vCPUs (Intel Xeon 6975P-C).", "r²SCAN single point with band energies, 2 runs (6 atoms, 100 k-points): 5 s (bands at 8 k-points) and 8 s (bands at 50 k-points) on 4 vCPUs (AMD EPYC).", "Together these used 2.3 vCPU-minutes."]}}